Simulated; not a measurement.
{"material": "amorphous Si₃₅Ge₃₁Se₃₄", "family": "infrared chalcogenide glasses", "design": {"base": "Se", "second": "Ge", "second_percent": 31, "third": "Si", "third_percent": 35, "fourth": null, "fourth_percent": 0}, "nominal_atomic_percent": {"Ge": 31.0, "Se": 34.0, "Si": 35.0}, "method": "One cell of this glass, which learned potentials quenched from the melt and DFT then relaxed. One cell's values scatter about the glass's. The melts were cooled under a load, which was chosen to bring six trial glasses near their measured densities. So fast a quench leaves more disorder than a real glass has, and the composition may really crystallise or unmix. VASP then calculated the cells in r²SCAN+rVV10 at one k-point, without spin. A cell counts as relaxed if no force is over 0.15 eV/Å. A learned potential proposes how the ions follow a strain or a field, and directions in which it slides are pinned. That can leave one cell's modulus a fifth too high. The moduli are Voigt's averages, an upper bound. Neighbours are counted within 0.4 Å of the sum of their covalent radii but not across four-membered rings, and their means are over the atoms. The mean bond length averages each kind of bond's median. The formation energy is from the elements' crystals and molecules, whose runs had their own cutoff and k-meshes, with no correction. The electrons' responses are plain r²SCAN's. The spectrum is of independent electrons on a finer mesh, with the empty bands raised by HSE06's shift. Tauc's line is fitted where α is 100,000 to 400,000 per cm. The index is at 1550 nm, from that spectrum alone. The index leaves out the defects' absorption, below the Tauc gap or under 0.25 eV in r²SCAN. A nearly gapless cell's index can be a fifth from the others'.", "check_against_measurements": {"summary": "Against measurements on chalcogenide films and glasses, this method's mean error, and its root-mean-square error in a change, were: density 3% low and 4% (32 cases, and 1 with no value); Young's modulus 14% low and 20% (32 cases); index 7% high and 11% (18 cases); dielectric constant κ 4% high and 24% (8 cases, and 2 with no value); Tauc gap 22% low and 29% (27 cases). Over amorphous materials of all sorts, they were 1% high and 2% for 50 bond lengths, and 1% high and 13% for 53 coordination numbers. Between like materials the Tauc gap did no better than predicting no change. There were too few cases to judge dielectric constant κ. No formation energy or thermal conductivity was compared.", "properties": {"density": {"bar": "met", "least_change_taken_as_resolved": "10%"}, "Young's modulus": {"bar": "missed, with an error in a change of 20%, against a bar of 13% and 44% for predicting no change", "least_change_taken_as_resolved": "22%"}, "refractive index": {"bar": "missed, with an error in a change of 11%, against a bar of 3.5% and 22% for predicting no change", "least_change_taken_as_resolved": "13%"}, "mean bond length": {"bar": "missed, with an error in a change of 2.7% among films, against a bar of 2% and 22% for predicting no change", "least_change_taken_as_resolved": "4%"}, "mean coordination number": {"bar": "missed, with an error in a change of 13% (15% among films), against a bar of 10% and 69% for predicting no change", "least_change_taken_as_resolved": "17%"}}, "failed": {"Tauc gap, between like materials": "an error in a change of 29%, against a bar of 9% and 24% for predicting no change"}}, "atoms_in_the_cell": {"Ge": 31, "Se": 34, "Si": 35}, "density_g_per_cm3": 4.041, "youngs_modulus_gpa": 57.389, "mean_coordination": 3.32, "mean_bond_length_angstrom": 2.405, "formation_energy_ev_per_atom": -0.058, "bulk_modulus_gpa": 38.9, "shear_modulus_gpa": 22.88, "failures": [], "structure_from_the_learned_potential": {"cubic_cell_side_angstrom": 13.442, "positions_angstrom": {"Ge": [[7.897, 8.188, 2.586], [0.259, 0.857, 4.363], [11.483, 11.041, 10.974], [9.679, 0.186, 9.594], [9.138, 3.965, 1.654], [6.595, 6.02, 6.309], [10.464, 0.225, 7.237], [8.825, 11.246, 9.93], [11.481, 3.222, 2.215], [11.45, 6.292, 0.074], [8.518, 2.876, 12.939], [12.913, 12.831, 12.079], [11.528, 3.857, 9.642], [11.642, 2.367, 7.598], [1.647, 13.41, 10.836], [7.837, 4.406, 10.941], [9.166, 0.423, 13.344], [4.477, 2.789, 8.11], [10.81, 3.061, 11.895], [6.579, 6.377, 3.81], [3.027, 4.889, 5.222], [10.925, 0.681, 11.659], [6.222, 11.23, 9.139], [9.606, 5.281, 9.364], [12.183, 7.216, 11.313], [4.345, 12.764, 3.809], [0.239, 7.661, 3.769], [0.018, 5.198, 10.426], [0.269, 11.027, 1.939], [9.282, 6.412, 1.38], [8.941, 5.405, 6.978]], "Se": [[4.17, 8.636, 4.497], [5.835, 5.625, 10.201], [2.55, 7.652, 11.799], [1.736, 10.879, 5.49], [5.183, 13.245, 10.137], [7.513, 3.899, 3.571], [11.683, 11.097, 4.979], [5.19, 9.383, 10.432], [6.94, 0.4, 6.722], [3.181, 3.128, 10.078], [4.773, 10.967, 7.148], [10.199, 7.362, 5.944], [8.235, 0.64, 3.74], [0.831, 4.115, 12.426], [3.316, 1.239, 6.624], [6.974, 8.103, 7.451], [10.072, 9.891, 0.481], [7.0, 6.38, 0.176], [9.587, 10.561, 7.643], [3.311, 6.502, 8.361], [5.708, 1.687, 1.009], [2.988, 11.148, 12.84], [13.016, 9.003, 7.915], [8.112, 2.282, 9.364], [9.938, 3.511, 5.831], [13.191, 5.964, 7.156], [8.434, 8.387, 10.978], [5.754, 9.81, 1.411], [2.019, 0.818, 1.049], [2.138, 4.171, 1.799], [7.469, 12.32, 12.609], [0.516, 1.073, 8.875], [8.758, 9.905, 4.114], [1.834, 11.027, 9.58]], "Si": [[1.88, 7.764, 0.575], [13.407, 13.202, 1.012], [12.218, 6.327, 5.143], [13.232, 2.744, 5.778], [12.95, 10.992, 9.084], [4.522, 5.021, 7.058], [12.325, 9.543, 0.784], [2.621, 6.952, 3.958], [13.095, 7.46, 1.412], [6.312, 0.043, 2.549], [5.435, 5.705, 1.743], [4.865, 13.001, 6.177], [12.689, 12.92, 7.848], [4.048, 10.408, 2.912], [0.088, 10.085, 4.088], [9.844, 13.308, 2.25], [1.259, 4.266, 6.714], [12.863, 9.422, 11.978], [3.137, 6.244, 1.804], [6.184, 1.235, 8.71], [3.382, 3.212, 3.516], [10.245, 7.458, 9.916], [9.175, 11.079, 2.223], [0.008, 12.386, 5.742], [11.999, 0.881, 2.542], [1.951, 4.708, 8.959], [2.496, 0.963, 3.327], [12.23, 4.062, 0.04], [2.326, 10.036, 1.304], [10.757, 8.683, 7.981], [5.48, 3.472, 2.428], [11.815, 4.098, 4.473], [7.104, 11.654, 1.308], [6.598, 7.744, 9.705], [1.691, 9.781, 11.558]]}}, "structure_relaxed_by_dft": {"cubic_cell_side_angstrom": 13.449, "positions_angstrom": {"Ge": [[7.863, 8.307, 2.63], [0.25, 0.864, 4.369], [11.478, 11.029, 10.998], [9.695, 0.054, 9.621], [9.196, 4.034, 1.653], [6.617, 5.984, 6.327], [10.466, 0.13, 7.254], [8.815, 11.159, 10.205], [11.515, 3.203, 2.195], [11.458, 6.271, 0.079], [8.645, 2.941, 12.93], [12.937, 12.865, 12.054], [11.613, 3.824, 9.552], [11.589, 2.324, 7.541], [1.687, 13.399, 10.858], [7.873, 4.293, 10.855], [9.22, 0.475, 13.331], [4.52, 2.791, 8.071], [10.887, 3.092, 11.825], [6.763, 6.354, 3.864], [3.029, 4.944, 5.221], [10.971, 0.723, 11.61], [6.248, 11.179, 9.027], [9.653, 5.209, 9.314], [12.186, 7.161, 11.315], [4.302, 12.786, 3.795], [0.19, 7.694, 3.777], [0.048, 5.185, 10.404], [0.208, 11.039, 1.929], [9.286, 6.489, 1.449], [8.949, 5.372, 6.955]], "Se": [[4.138, 8.691, 4.508], [5.856, 5.521, 10.168], [2.521, 7.637, 11.814], [1.72, 10.888, 5.483], [5.172, 13.263, 10.119], [7.552, 3.894, 3.582], [11.654, 11.153, 5.024], [5.21, 9.309, 10.428], [6.91, 0.297, 6.706], [3.195, 3.094, 10.039], [4.569, 10.984, 7.163], [10.177, 7.36, 5.956], [8.213, 0.633, 3.735], [0.851, 4.017, 12.367], [3.357, 1.326, 6.508], [7.026, 8.066, 7.476], [10.034, 9.88, 0.511], [6.973, 6.359, 0.22], [9.444, 10.516, 7.75], [3.314, 6.518, 8.355], [5.753, 1.771, 0.974], [2.949, 11.157, 12.834], [12.962, 9.042, 7.912], [8.182, 2.186, 9.308], [9.964, 3.462, 5.779], [13.189, 5.983, 7.173], [8.454, 8.132, 11.121], [5.684, 9.923, 1.347], [2.005, 0.816, 1.029], [2.254, 4.174, 1.725], [7.44, 12.456, 12.621], [0.612, 1.071, 8.889], [8.71, 10.034, 4.196], [1.812, 11.031, 9.584]], "Si": [[1.874, 7.772, 0.576], [13.374, 13.214, 0.996], [12.196, 6.346, 5.169], [13.246, 2.756, 5.8], [12.93, 11.016, 9.104], [4.541, 5.032, 7.067], [12.303, 9.525, 0.755], [2.594, 7.016, 3.96], [13.099, 7.456, 1.416], [6.285, 0.096, 2.525], [5.467, 5.779, 1.874], [4.805, 12.964, 6.161], [12.723, 12.959, 7.89], [4.002, 10.435, 2.891], [0.034, 10.123, 4.106], [9.841, 13.345, 2.232], [1.256, 4.296, 6.717], [12.841, 9.373, 11.958], [3.164, 6.292, 1.823], [6.194, 1.184, 8.692], [3.386, 3.231, 3.545], [10.249, 7.394, 9.917], [9.174, 11.12, 2.247], [0.003, 12.406, 5.774], [11.994, 0.874, 2.566], [1.987, 4.707, 8.958], [2.473, 0.991, 3.305], [12.268, 4.057, 0.014], [2.278, 10.054, 1.296], [10.706, 8.708, 8.023], [5.476, 3.51, 2.452], [11.833, 4.118, 4.459], [7.107, 11.716, 1.305], [6.626, 7.679, 9.738], [1.662, 9.778, 11.558]]}}, "run_times": ["melt and quench on a learned NEP in LAMMPS, and an anneal on PET-MAD-S 1.6, 6 runs (100 atoms): 924 to 1,004 s each on 4 vCPUs (Intel Xeon).", "r²SCAN+rVV10 relaxation in VASP, 6 runs (100 atoms): 297 to 958 s each on 16 vCPUs (AMD EPYC, Intel Xeon).", "r²SCAN response to a field in VASP, 3 runs (100 atoms): 1,012 to 1,735 s each on 16 vCPUs (AMD EPYC, Intel Xeon).", "r²SCAN+rVV10 force constants in VASP, 3 runs (100 atoms): 382 to 857 s each on 16 vCPUs (AMD EPYC, Intel Xeon).", "r²SCAN+rVV10 elastic constants in VASP, 6 runs (100 atoms): 607 to 812 s each on 16 vCPUs (AMD EPYC, Intel Xeon).", "HSE06 levels in VASP, 4 runs (100 atoms): 109 to 154 s each on 16 vCPUs (AMD EPYC, Intel Xeon).", "r²SCAN optical spectrum in VASP, 4 runs (100 atoms): 323 to 518 s each on 16 vCPUs (AMD EPYC, Intel Xeon).", "r²SCAN response to a field in VASP, with no result: 64 s on 16 vCPUs (Intel Xeon)."]}